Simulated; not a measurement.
{"formula": "K4U3O8(AsO4)2", "space_group": "P2_1/c", "property": "relaxed structure and formation energy", "method": {"name": "r²SCAN", "program": "dft", "known_error": "On compounds of Pa to Cm in our tests, with or without rVV10, it missed over 50 measured formation enthalpies by 0.07 to 0.08 eV per atom and 147 volumes by 2.2% on average. Its competing phases and elements may have used any of our builds. Put on one zero, their energies agreed within 0.13 meV per atom in nine of ten, but about one magnetic run in fifty ended in another state."}, "notes": ["The values with spin–orbit coupling rest on a further run, with no atom moved. All the others leave it out. With Pa to Cm we haven't tested the coupling's effect on the formation energy against measurement, and it can differ much between functionals and between programs.", "The hull is built from a list of measured and predicted phases of these elements, in the same method. Most of those were relaxed by a learned potential and then loosely by DFT, which in a few left the potential's cell as it was.", "In our tests the cohesive energies of Th to Cm missed by up to 1 eV per atom.", "A label such as K1 counts that element's sites, in the structure's order.", "The formation energy is relative to bcc K, α-U, black As (not its usual form) and O₂ molecules.", "Our list of phases has no other structure of this formula, so none was compared.", "Uranium has no stable isotope, so this crystal is radioactive.", "Where empty 5f levels set the gap, that in r²SCAN can be far narrower than a hybrid functional's, and we haven't tested it against measurement.", "With spin–orbit coupling a gap in r²SCAN is usually too narrow, so it needn't be nearer the real one than the gap without."], "caution": "Some of these results are doubtful; see the notes after them.", "values": {"formation_energy_eV_per_atom": -2.592, "energy_above_hull_meV_per_atom": 0, "cohesive_energy_eV_per_atom": 5.43, "band_gap_eV": 2.27, "gap_is_direct": true, "least_direct_gap_eV": 2.27, "density_g_per_cm3": 5.07, "volume_Å3_per_atom": 16.73, "magnetic_order": "none", "formation_energy_with_spin_orbit_eV_per_atom": -2.608, "band_gap_with_spin_orbit_eV": 1.89, "least_direct_gap_with_spin_orbit_eV": 1.89, "dimensions_of_bonding": 3, "is_polar": false, "nearest_neighbours_Å": {"As–O": 1.65, "U–O": 1.82, "K–O": 2.58}, "neighbours": {"K1": "8 O at 2.65 to 3.47 Å [1 more O at 3.60 Å]", "K2": "8 O at 2.58 to 3.09 Å", "U1": "8 O (2 at 1.82, 2 at 2.26 and 4 at 2.58 to 2.64 Å, the nearest two 180° apart) [distorted UO₈ hexagonal bipyramid]", "U2": "7 O (2 at 1.83 and 5 at 2.26 to 2.40 Å, the nearest two 176° apart)", "As": "4 O (1 at 1.65, 1 at 1.67 and 2 at 1.71 Å) [AsO₄ tetrahedron, angles 94 to 116°]", "O1": "3 U (2 at 2.26 and 1 at 2.29 Å) and 1 K at 3.09 Å", "O2": "1 As at 1.67 Å, 1 U at 2.30 Å and 1 K at 3.31 Å", "O3 and O4": "1 As at 1.71 Å, 2 U at 2.37 to 2.64 Å and 1 K at 2.93 to 3.04 Å", "O5 and O6": "1 U at 1.82 to 1.83 Å and 3 K (2 at 2.58 to 2.77 and 1 at 3.13 to 3.47 Å)", "O7": "1 U at 1.83 Å and 3 K (1 at 2.77, 1 at 2.83 and 1 at 3.17 Å)", "O8": "1 As at 1.65 Å and 3 K (1 at 2.65 and 2 at 2.85 Å)"}, "shortest_distances_of_other_pairs_Å": {"K–As": 3.43, "U–U": 3.72, "K–U": 3.9}, "lowest_mixture_of_other_formulas": [{"formula": "K6U5O15(AsO4)2", "space_group": "P2_1/c", "share_of_atoms": 0.72, "formation_energy_eV_per_atom": -2.747, "structure_is_from": "the Materials Project"}, {"formula": "K2UAs2O9", "space_group": "Pmmn", "share_of_atoms": 0.28, "formation_energy_eV_per_atom": -2.171, "structure_is_from": "the Materials Project"}], "energy_above_that_mixture_meV_per_atom": -6}, "structure": {"cell": {"a": 6.822, "b": 17.425, "c": 7.128, "beta": 99.15}, "sites": [["K", "4e", 0.3301, 0.1979, 0.2257], ["K", "4e", 0.4629, 0.0516, 0.7428], ["U", "2a", 0, 0, 0], ["U", "4e", 0.0714, 0.603, 0.0172], ["As", "4e", 0.2023, 0.6811, 0.5304], ["O", "4e", 0.0214, 0.003, 0.6864], ["O", "4e", 0.0819, 0.7351, 0.0284], ["O", "4e", 0.0823, 0.6272, 0.3459], ["O", "4e", 0.1404, 0.6209, 0.7009], ["O", "4e", 0.1936, 0.126, 0.5189], ["O", "4e", 0.2548, 0.0348, 0.0444], ["O", "4e", 0.3396, 0.5856, 0.0675], ["O", "4e", 0.4458, 0.6891, 0.5445]], "relaxed_in": "r²SCAN", "before_relaxation": {"source": "a measured one from the Crystallography Open Database", "space_group": "P2_1/c", "cell": {"a": 6.785, "b": 17.364, "c": 7.115, "beta": 98.8}, "sites": [["K", "4e", 0.3284, 0.2018, 0.2224], ["K", "4e", 0.462, 0.0511, 0.7426], ["U", "2a", 0, 0, 0], ["U", "4e", 0.07, 0.6029, 0.0157], ["As", "4e", 0.2009, 0.6814, 0.5296], ["O", "4e", 0.0173, 0.0025, 0.6854], ["O", "4e", 0.0828, 0.7348, 0.0257], ["O", "4e", 0.0859, 0.6273, 0.3447], ["O", "4e", 0.1314, 0.6222, 0.6974], ["O", "4e", 0.1935, 0.127, 0.5184], ["O", "4e", 0.2547, 0.0339, 0.0437], ["O", "4e", 0.3375, 0.5847, 0.0608], ["O", "4e", 0.4449, 0.6886, 0.5481]]}}, "measured": ["Measured at an unlisted temperature: a = 6.785 Å, b = 17.364 Å, c = 7.115 Å and β = 98.80° (Liu et al., Inorganic chemistry, 2014; COD 4340847). The relaxed volume is 1.0% larger. In the measured cell, the relaxed fractional coordinates put every atom within 0.08 Å of its measured place."], "notes_on_the_results": {"notes": ["DFT reaches this structure both by itself and after a learned potential has taken the relaxation's first steps. No distortion of lower symmetry was looked for, except any that an order of spins or orbitals brings, so the crystal may be unstable against one.", "Through its 8 O, U1 shares edges with 4 U and 2 As. Through its 7 O, U2 shares edges with 3 U, and corners with 3 As. Through its 4 O, As shares an edge with 1 U, and corners with 3 U. That count leaves out K.", "The relaxed crystal is itself among the listed phases, one from the Materials Project, and the Materials Project or the COD lists a sample in its space group.", "No moments survive from a start with parallel spins.", "The band gap is direct, at Γ. The conduction bands are as low at the zone-boundary point k = (0.5, 0, 0), to within 0.01 eV. Here k is in the reciprocal axes of the conventional cell.", "Its band edges weren't searched for again with spin–orbit coupling, so its gap with that may be too wide."]}, "run_times": {"relaxation_and_ground_state": ["The learned potential PET-OMat, first guess at the structure, which DFT may not use (50 atoms): 18 s on 4 vCPUs (AMD EPYC).", "r²SCAN single point, 3 runs (50 atoms): from 21 s (12 k-points, spin-polarised) to 31 s (56 k-points) on 16 vCPUs (AMD EPYC), summing to 74 s.", "r²SCAN single point (50 atoms, 8 k-points): 31 s on 4 vCPUs (AMD EPYC).", "r²SCAN relaxation, 2 runs (50 atoms): 90 s (8 k-points, 7 steps) and 2.5 min (12 k-points, 9 steps) on 16 vCPUs (AMD EPYC).", "r²SCAN single point with band energies, 2 runs (50 atoms, 12 k-points): 22 s (bands at 17 k-points) and 23 s (bands at 29 k-points) on 16 vCPUs (AMD EPYC).", "r²SCAN+SOC single point with band energies (50 atoms, 8 k-points, bands at 13 k-points): 62 s on 16 vCPUs (AMD EPYC).", "Together these used 1.9 vCPU-hours."]}}